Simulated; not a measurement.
{"formula": "MnGe2", "space_group": "C2/m", "property": "magnetic moments under pressure", "method": {"name": "r²SCAN, from cells of slightly less and more volume with the shape and atoms relaxed, at 0 K", "program": "dft", "known_error": "In our tests of r²SCAN on three strongly magnetic metals, the net moment's fall with pressure was within 12% of the measured one in two of them, but three times too small in YFe₂, and in 29 crystals whose d ln m/d ln V was 1 or more, another meta-GGA found no magnetic order in half, and typically differed by a factor of two in the rest."}, "notes": ["r²SCAN can give V, Cr or Mn moments that are too large, or that the real metal lacks, and may then make it far too soft. In one test, on ten metals in which a third or more of the atoms were of those elements and had at least 1 μB, three bulk moduli were 24 to 43% below the measured ones, and the rest within 18%.", "The remaining notes are on the crystal's structure and ground state.", "r²SCAN can give a metal moments that are too large, or that the real one lacks, and can choose the wrong order."], "caution": "The crystal's structure or ground state is in some doubt; see the notes after the results.", "values": {"log_moment_slope_with_log_volume": 1.52, "hydrostatic_bulk_modulus_GPa": 56.0}, "structure": {"cell": {"a": 8.771, "b": 3.472, "c": 7.348, "beta": 119.4}, "sites": [["Mn", "4i", 0.1508, 0, 0.1886], ["Ge", "4i", 0.1624, 0, 0.5513], ["Ge", "4i", 0.4029, 0, 0.1029]], "relaxed_in": "r²SCAN", "starting_structure": "a calculated one from the Alexandria database"}, "ground_state": {"method": "r²SCAN", "program": "dft", "energy_above_hull_meV_per_atom": 203, "magnetic_order": "antiferromagnetic"}, "notes_on_the_results": {"notes": ["With 2% less and more volume (steps of 0.02 in ln V), and the shape and atoms relaxed, in the same magnetic order, the pressure changes by +1.18 and −1.06 GPa, which is a bulk modulus of 56.0 GPa. Each 1% of volume changes a by 0.21%, b by 0.51% and c by 0.34%, and the angles too.", "The integral of the spin density's size, which is 1.18 μB per atom, changes by −3.12% when squeezed and by +2.96% when stretched, so d ln m/d ln V is 1.52.", "The remaining notes are on the crystal's structure and ground state.", "Another structure of this formula, one from the Materials Project in space group I4/mcm, lies 31 meV per atom below the crystal."]}, "run_times": {"this_property": ["r²SCAN relaxation in a fixed cell, 9 runs (12 atoms, 480 k-points, spin-polarised): from 29 s (2 steps) to 57 s (4 steps) on 16 vCPUs (AMD EPYC), summing to 5.9 min."]}}